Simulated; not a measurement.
{"formula": "Ga3AlO6", "space_group": "P-1", "property": "Seebeck coefficient against doping and temperature", "of": {"carriers": "electrons"}, "method": {"name": "Boltzmann equation at a constant relaxation time, on r²SCAN's bands with spin–orbit coupling", "program": "The DFT code and BoltzTraP2 26.3.1"}, "notes": ["BoltzTraP2 interpolated the bands from 367 k-points that symmetry leaves distinct, and misses further points near the edges by about 1 meV.", "Each mass is that of one parabolic band with as many electrons and the same conductivity or Seebeck coefficient.", "The values without an axis are for grains of all orientations side by side. In so low a symmetry the axes are the conductivity's principal ones, which are found anew at each doping and temperature.", "While one sign of carrier conducts, the coefficient depends on how the relaxation time changes with energy, and not on its length. The second set of values has scattering in proportion to the density of states, which in doped crystals missed measurements by more, nearly always falling short, and sometimes had the wrong sign.", "The highest power factor is sought among the dopings of 10¹⁷ to 10²¹ per cm³ that give the coefficient the carriers' own sign, and leave the Fermi level within 0.5 eV of the gap.", "Doping only moves the Fermi level in the static crystal's bands, which is crude at 10²¹ per cm³. Phonon drag and polarons are left out, and whether the crystal can be so doped or so heated isn't calculated.", "The remaining notes are on the crystal's structure and ground state.", "The gap in r²SCAN is typically 20 to 30% too narrow, by our tests."], "caution": "Some of these results are doubtful; see the notes after them.", "values": {"net_doping_per_cm3": [1e+18, 1e+19, 1e+20, 1e+21], "seebeck_coefficient_microvolt_per_K": {"300 K": [-341, -158, -44, null], "600 K": [-431, -238, -84, null], "900 K": [-485, -290, -119, null]}, "seebeck_coefficient_with_scattering_by_density_of_states_microvolt_per_K": {"300 K": [-292, -119, -25, null], "600 K": [-381, -192, -52, null], "900 K": [-433, -240, -78, null]}, "seebeck_coefficient_by_axis_microvolt_per_K": {"best conducting": {"300 K": [-341, -158, -44, null], "600 K": [-431, -238, -84, null], "900 K": [-485, -290, -119, null]}, "second": {"300 K": [-341, -158, -44, null], "600 K": [-431, -239, -85, null], "900 K": [-485, -290, -120, null]}, "third": {"300 K": [-341, -158, -44, null], "600 K": [-431, -238, -84, null], "900 K": [-485, -290, -119, null]}}, "conductivity_over_relaxation_time_1e18_per_ohm_m_s": {"300 K": [0.091, 0.9, 8.2, null], "600 K": [0.088, 0.87, 8.1, null], "900 K": [0.085, 0.84, 7.9, null]}, "conductivity_over_relaxation_time_by_axis_1e18_per_ohm_m_s": {"best conducting": {"300 K": [0.094, 0.93, 8.5, null], "600 K": [0.091, 0.9, 8.4, null], "900 K": [0.088, 0.88, 8.2, null]}, "second": {"300 K": [0.089, 0.88, 8.1, null], "600 K": [0.087, 0.86, 8.0, null], "900 K": [0.084, 0.83, 7.8, null]}, "third": {"300 K": [0.088, 0.87, 8.0, null], "600 K": [0.085, 0.84, 7.8, null], "900 K": [0.082, 0.82, 7.7, null]}}, "fermi_level_above_the_conduction_band_bottom_eV": {"300 K": [-0.04, 0.04, 0.24, null], "600 K": [-0.13, 0.0, 0.23, null], "900 K": [-0.24, -0.05, 0.22, null]}, "conductivity_mass_in_electron_masses": {"300 K": [0.31, 0.31, 0.34, null], "600 K": [0.32, 0.32, 0.35, null], "900 K": [0.33, 0.34, 0.36, null]}, "seebeck_mass_in_electron_masses": {"300 K": [0.3, 0.31, 0.32, null], "600 K": [0.31, 0.31, 0.32, null], "900 K": [0.31, 0.31, 0.32, null]}, "highest_power_factor_over_relaxation_time_1e10_W_per_m_K2_s": {"300 K": 2.3, "600 K": 6.3, "900 K": 11}, "doping_at_that_power_factor_per_cm3": {"300 K": 2e+19, "600 K": 4e+19, "900 K": 8e+19}, "seebeck_coefficient_at_that_power_factor_microvolt_per_K": {"300 K": -130, "600 K": -132, "900 K": -136}, "gap_of_these_bands_eV": 3.48}, "structure": {"cell": {"a": 6.001, "b": 6.244, "c": 6.498, "alpha": 71.31, "beta": 62.51, "gamma": 76.06}, "sites": [["Ga", "2i", 0.0764, 0.3186, 0.1892], ["Ga", "2i", 0.1054, 0.1787, 0.7049], ["Ga", "2i", 0.401, 0.8149, 0.2957], ["Al", "2i", 0.4206, 0.6808, 0.8207], ["O", "2i", 0.0618, 0.6551, 0.0613], ["O", "2i", 0.1294, 0.9929, 0.248], ["O", "2i", 0.2335, 0.3286, 0.3884], ["O", "2i", 0.2851, 0.6709, 0.6145], ["O", "2i", 0.3706, 0.998, 0.7633], ["O", "2i", 0.4497, 0.352, 0.9365]], "relaxed_in": "r²SCAN", "starting_structure": "an ordered model of a disordered alloy, made by putting other elements into a structure from the Materials Project or the Crystallography Open Database and relaxing it with the learned potential PET-OMat"}, "ground_state": {"method": "r²SCAN", "program": "dft", "energy_above_hull_meV_per_atom": 3, "magnetic_order": "none"}, "notes_on_the_results": {"notes": ["The bands have a gap of 3.48 eV, against a gap of 3.48 eV without spin–orbit coupling.", "Within 0.3 eV of their bottom, the conduction bands have minima at Γ (one valley).", "A null Seebeck coefficient at one doping is where the Fermi level would lie over 0.5 eV beyond the gap, which wasn't calculated."], "on_the_method": {"known_error": "In our only tests with gaps over 1 eV in r²SCAN, on three oxides and TiCoSb, whose gaps reach 2.2 eV, it fell short of all 14 measured coefficients, typically by a third."}}, "run_times": {"this_property": ["r²SCAN+SOC single point with band energies, 3 runs (20 atoms, 48 k-points): from 24 s (bands at 71 k-points) to 58 s (bands at 230 k-points) on 16 vCPUs (AMD EPYC), summing to 2.0 min.", "BoltzTraP2, band interpolation and Boltzmann transport (20 atoms, 10 bands, 367 irreducible k-points): 11 s on 4 vCPUs (AMD EPYC).", "BoltzTraP2, band interpolation and search for valleys (20 atoms, 10 bands, 367 irreducible k-points): 6 s on 4 vCPUs (AMD EPYC).", "Together these used 33 vCPU-minutes."]}}